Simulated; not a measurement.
{"formula": "Be2SnSiAs4", "space_group": "I-4", "property": "point defect", "of": {"defect": "Sb on Sn's site"}, "method": {"name": "HSE06 supercell at one k-point, with the atoms held where r²SCAN left them after a search in PBEsol, and corrected for its size", "program": "VASP 6.6.1, with our DFT code for the band gap and the permittivities, our DFT code for the step to the valence-band top, and pydefect 0.10.1 for the correction", "known_error": "Twenty donors' levels were 0.13 eV from measured ones on average, but the eight deeper than 0.1 eV were 0.3 off and the worst 1.2. Any check of this hybrid's levels against measurement, here or in the notes, used r²SCAN's step from the supercell's highest filled level to the valence-band top. None was repeated with the hybrid's own step, which is used here. That step is calculated in our DFT code, and is taken to be the same in VASP."}, "notes": ["Charges from +1 to −1 were calculated, in a supercell of 48 atoms whose images lie 10.2 Å apart. There, at one mean-value k-point, away from Γ, VASP relaxed ten defect structures with PBEsol, and then, with r²SCAN, the best at each charge that the defect held. A relaxation stops, often at its first step in the second functional, once it is predicted to gain under 4 meV more in the first or 8 meV in the second, and that gain is counted. One that runs out of steps may have up to 50 meV left. The size correction (after Kumagai and Oba) uses a static permittivity of 12.0 to 12.1 by axis.", "Only the nearest neighbours are listed, so longer bonds may be left out.", "The remaining notes are on the crystal's structure and ground state.", "With spin–orbit coupling a gap in r²SCAN is usually too narrow, so it needn't be nearer the real one than the gap without."], "caution": "Some of these results are doubtful; see the notes after them.", "values": {"host_band_gap_eV": 1.31, "stable_charges": [1, 0], "further_charges_may_be_stable": true, "transition_levels": [{"charges": "+1/0", "above_valence_band_eV": null, "below_conduction_band_eV": null}]}, "structure": {"cell": {"a": 5.475, "c": 10.974}, "sites": [["Be", "2a", 0, 0, 0], ["Be", "2c", 0, 0.5, 0.25], ["Sn", "2b", 0, 0, 0.5], ["Si", "2d", 0, 0.5, 0.75], ["As", "8g", 0.2164, 0.23, 0.1322]], "relaxed_in": "r²SCAN", "starting_structure": "a calculated one from the Open Quantum Materials Database"}, "ground_state": {"method": "r²SCAN", "program": "our DFT code", "energy_above_hull_meV_per_atom": 14, "magnetic_order": "none"}, "notes_on_the_results": {"notes": ["VASP then ran HSE06 on three of the defect's structures and on the perfect cell, with the atoms held. Those are the states that were stable in r²SCAN or might become so, and the hybrid hasn't tested any other charge. The valence-band top is the perfect cell's highest level, moved by HSE06's own step from its k-point to the true top, and the gap of 1.3 eV is HSE06's by our DFT code. These values leave out spin–orbit coupling, which narrows the ground state's gap by 0.10 eV. The step from the perfect cell's highest filled level to the valence-band top is 0.60 eV, by two HSE06 runs in our DFT code on r²SCAN's structures: the perfect supercell at its one k-point, and the crystal's own cell on a k-mesh. Having only one k-point shifts that level, usually downwards through the exact exchange, and counting the step from it cancels that error.", "A carrier is widely spread in the hybrid. In so small a cell its exchange with itself and the size correction then make its level too deep, so that isn't settled.", "A charge of −1 isn't counted, since its last carriers are probably the band's own, which only so small a cell holds near the defect.", "As the Fermi level rises through the gap, the defect's charge seems to go from +1 to 0, then −1. (+1/0) isn't settled, and came out 0.99 eV above the valence-band top and 0.33 eV below the conduction-band bottom. (0/−1) isn't settled, and came out 1.24 eV above the valence-band top and 0.07 eV below the conduction-band bottom.", "Counting from the valence-band top, the study from r²SCAN's energies, in the same gap, has (+1/0) at 1.05 eV.", "At a charge of +1, it has 4 As at 2.60 Å, where Sn had 4 As at 2.59 Å. At a charge of 0, with one unpaired electron and 64% of the atoms' spin on one Sb and four As, it has 4 As at 2.65 Å, where Sn had 4 As at 2.59 Å. At a charge of −1, it has 4 As at 2.69 Å, where Sn had 4 As at 2.59 Å.", "At a charge of 0 and −1 a carrier has a wide orbital, which in so small a cell gains up to 0.13 eV too much by exchange with itself, so it may be bound that much less.", "At a charge of −1 the extra electrons spread widely from each of the search's usual starting structures that settled in PBEsol, whose conduction band lies too low. So four distorted starting structures were relaxed again at a k-point where that band lies 0.52 eV higher. None gave a settled structure with those electrons localised in the gap. A DX centre isn't ruled out.", "The remaining notes are on the crystal's structure and ground state.", "At its size, the gap in r²SCAN is typically 20 to 40% too narrow, by our tests, and can be under half the real one."]}, "run_times": {"this_property": ["Our DFT code, r²SCAN single point (8 atoms, 75 k-points): 7 s on 4 vCPUs (AMD EPYC).", "Our DFT code, HSE06 single point with band energies (8 atoms, 5×5×5 k-mesh, bands at 4 k-points): 92 s on 16 vCPUs (AMD EPYC).", "Our DFT code, r²SCAN single point with band energies (8 atoms, 128 k-points, bands at 4 k-points): 9 s on 4 vCPUs (AMD EPYC).", "Our DFT code, r²SCAN DFPT Γ-point phonons, permittivity and Born charges with their ground state (8 atoms, 128 k-points, 432-point k-mesh for the density and further k-points of its own for the field's response): 82 s on 16 vCPUs (AMD EPYC).", "pydefect, finite-size charge corrections, 12 runs: 2 to 3 s each on 4 vCPUs, summing to 29 s.", "Our DFT code, HSE06 single point of the perfect supercell for the step to the valence-band top (48 atoms, 1 k-point): 8 s on 16 vCPUs (Intel Xeon).", "Our DFT code, HSE06 single point with band edges for the step to the valence-band top (8 atoms, 125 k-points): 8 s on 16 vCPUs (Intel Xeon).", "Its runs, timed or not, include those on the perfect crystal, and the semilocal search for the defect's structures."]}}